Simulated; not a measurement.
{"formula": "C24H37AuCl4O10", "space_group": "P-1", "property": "Mössbauer parameters", "of": {"nucleus": "197Au"}, "method": {"name": "r²SCAN+rVV10", "program": "dft", "known_error": "Those of linear gold(I) were 11 to 38% too small, and those of square-planar gold(III) up to 1.9 mm/s off, most of all where the measured one is near zero."}, "notes": ["Spin–orbit coupling is left out, which can move the gradients at and beside Au. In our tests it moved some heavy elements' by next to nothing, and Bi's in Bi₂Se₃ by over half."], "caution": "The crystal's structure or ground state is in some doubt; see the notes after the results.", "structure": {"cell": {"a": 7.578, "b": 8.305, "c": 11.622, "alpha": 85.76, "beta": 89.23, "gamma": 74.53}, "sites": [["Au", "1a", 0, 0, 0], ["H", "1h", 0.5, 0.5, 0.5], ["H", "2i", 0.0268, 0.563, 0.6381], ["H", "2i", 0.0643, 0.5897, 0.2876], ["H", "2i", 0.037, 0.1463, 0.7612], ["H", "2i", 0.108, 0.8376, 0.7703], ["H", "2i", 0.1666, 0.4983, 0.8278], ["H", "2i", 0.1928, 0.2957, 0.1847], ["H", "2i", 0.2268, 0.2797, 0.8144], ["H", "2i", 0.2598, 0.6846, 0.6059], ["H", "2i", 0.2717, 0.0118, 0.2757], ["H", "2i", 0.2974, 0.4162, 0.5039], ["H", "2i", 0.3335, 0.8376, 0.4303], ["H", "2i", 0.3518, 0.6782, 0.2507], ["H", "2i", 0.3574, 0.4922, 0.0918], ["H", "2i", 0.3904, 0.4242, 0.3809], ["H", "2i", 0.4064, 0.6069, 0.8798], ["H", "2i", 0.4092, 0.1797, 0.136], ["H", "2i", 0.4862, 0.0318, 0.3269], ["H", "2i", 0.504, 0.2895, 0.8649], ["C", "2i", 0.0605, 0.4338, 0.6747], ["C", "2i", 0.1013, 0.0798, 0.6884], ["C", "2i", 0.1406, 0.9055, 0.693], ["C", "2i", 0.1468, 0.1668, 0.5912], ["C", "2i", 0.2086, 0.4012, 0.766], ["C", "2i", 0.2248, 0.8198, 0.6009], ["C", "2i", 0.2273, 0.0799, 0.4959], ["C", "2i", 0.2681, 0.9064, 0.5019], ["C", "2i", 0.3353, 0.2352, 0.2108], ["C", "2i", 0.3442, 0.0994, 0.3049], ["C", "2i", 0.4645, 0.4614, 0.1584], ["C", "2i", 0.4788, 0.6215, 0.206], ["O", "2i", 0.1163, 0.3373, 0.5768], ["O", "2i", 0.256, 0.1787, 0.4031], ["O", "2i", 0.3661, 0.4794, 0.4549], ["O", "2i", 0.3766, 0.4062, 0.7117], ["O", "2i", 0.4166, 0.3574, 0.2504], ["Cl", "2i", 0.0531, 0.7133, 0.0101], ["Cl", "2i", 0.3074, 0.9737, 0.9816]], "relaxed_in": "r²SCAN+rVV10", "starting_structure": "a measured one from the Crystallography Open Database"}, "values": {"sites": {"Au": {"isomer_shift_mm_per_s": null, "quadrupole_splitting_mm_per_s": 0.94, "Vzz_1e21_V_per_m2": 8.28, "asymmetry": 0.65, "Vzz_axis": "at 89° to its shortest bond (to Cl)"}}}, "ground_state": {"method": "r²SCAN+rVV10", "program": "dft", "energy_above_hull_meV_per_atom": 211, "magnetic_order": "none"}, "notes_on_the_results": {"notes": ["The parameters are for atoms at rest. Velocities are for the γ ray of 77.3 keV. The splitting has the sign of eQVzz, for the ground level's tabulated quadrupole moment Q of +547 mb (Stone, IAEA, INDC(NDS)-0833, 2021).", "At Au the isomer shift comes out as +0.94 mm/s.", "By Löwdin's projections in the DFT code, Au's d orbitals hold 9.24 electrons, and dxy + dx²−y² − (dxz + dyz)/2 − dz² is −0.58, with z along the axis of Vzz. These counts move charge from anions to cations, so they compare only between sites with like neighbours, and to about 0.03 electron. A positive imbalance makes Vzz more positive, but uneven p orbitals, which aren't counted, often outweigh it.", "The isomer shift is against a source in Pt, from the density at the nucleus by a straight line that is fitted to the measured shifts of 12 sites. It misses those by nearly a fifth of their range, so the shift isn't given as a value.", "The remaining notes are on the crystal's structure and ground state.", "In r²SCAN+rVV10, a gap as narrow as this crystal's is often half the real one, or less."]}, "run_times": {"this_property": ["r²SCAN+rVV10 single point with electric field gradients (76 atoms, 60 k-points): 2.2 min on 4 vCPUs (Intel Xeon).", "r²SCAN+rVV10 single point (76 atoms, 60 k-points): 39 s on 16 vCPUs (AMD EPYC).", "Together these used 19 vCPU-minutes."]}}